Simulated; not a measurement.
{"formula": "Ca2CoSi2O7", "space_group": "P-42_1m", "property": "dielectric response", "method": {"name": "r²SCAN+U (U = 2.3 eV on Co) finite displacements for the vibrations and the Born charges, by forces and Berry phases, and HSE06 perturbation theory for the electronic permittivity, at 0 K, in its magnetic order", "program": "dft", "known_error": "In our tests of this method on magnetic insulators in which HSE06 gave a value, most of them with a U, the electronic permittivity was typically 5% from the measured one (12 crystals, whose mean errors reached 10%), and the static one typically 7% (15, many measured at room temperature, whose mean errors reached 21%)."}, "notes": ["Perturbation theory here doesn't take r²SCAN with spin, so the electronic permittivity is HSE06's, on the same structure.", "The indices and the reflectance, at normal incidence, hold well below the gap and above the vibrations, and the polarisability is by Clausius and Mossotti's relation. A single permittivity is a mean over directions, and the single index and the reflectance follow from the mean electronic permittivity. The principal indices are listed lowest first, and the birefringence is their spread.", "Tensors have x along a and y in the plane of a and b, and a Born tensor is that of the atom at its site's listed position, with a row for each direction of the field. An element's sites are numbered in the structure's order.", "The listed frequencies are harmonic, at Γ and transverse, with each degenerate set given once. Stability away from Γ wasn't calculated.", "The static permittivity is for a cell that keeps its shape, so it leaves out any part from a piezoelectric strain.", "The remaining notes are on the crystal's structure and ground state.", "In our tests on oxides, the gap in r²SCAN with a U missed measured ones by 0.5 eV on average, and was about as often too wide as too narrow.", "r²SCAN+U can choose the wrong magnetic order, or give one to a crystal that really has none."], "structure": {"cell": {"a": 7.832, "c": 5.004}, "sites": [["Ca", "4e", 0.1692, 0.6692, 0.4992], ["Co", "2a", 0, 0, 0], ["Si", "4e", 0.3592, 0.8592, 0.0699], ["O", "2c", 0, 0.5, 0.8149], ["O", "4e", 0.3571, 0.8571, 0.7507], ["O", "8f", 0.0817, 0.1863, 0.7755]], "relaxed_in": "r²SCAN+U (U = 2.3 eV on Co)", "starting_structure": "a calculated one from the Materials Project"}, "values": {"static_permittivity": 11.2, "electronic_permittivity": 2.83, "ionic_permittivity": 8.41, "refractive_index": 1.68, "principal_refractive_indices": [1.667, 1.689, 1.689], "birefringence": 0.022, "reflectance_below_the_gap": 0.065, "electronic_polarisability_Å3_per_formula_unit": 13.9, "static_permittivity_tensor": [[13.2, 0, 0], [0, 13.2, 0], [0, 0, 7.24]], "electronic_permittivity_tensor": [[2.85, 0, 0], [0, 2.85, 0], [0, 0, 2.78]], "born_charges_e": [{"site": "Ca", "mean": 2.44, "tensor": [[2.39, 0.16, -0.12], [0.16, 2.39, -0.12], [-0.12, -0.12, 2.54]]}, {"site": "Co", "mean": 2.04, "tensor": [[2.26, 0.01, 0], [-0.01, 2.26, 0], [0, 0, 1.61]]}, {"site": "Si", "mean": 2.91, "tensor": [[2.96, -0.04, -0.01], [-0.04, 2.96, -0.01], [0.03, 0.03, 2.83]]}, {"site": "O1", "mean": -1.95, "tensor": [[-2.16, 0.76, 0], [0.76, -2.16, 0], [0, 0, -1.52]]}, {"site": "O2", "mean": -1.76, "tensor": [[-1.55, -0.07, -0.05], [-0.07, -1.55, -0.05], [-0.03, -0.03, -2.18]]}, {"site": "O3", "mean": -1.82, "tensor": [[-1.68, -0.28, 0.1], [-0.33, -2.18, -0.04], [0.09, 0.05, -1.62]]}], "infrared_active_frequencies_cm-1": [65, 117, 133, 155, 162, 170, 197, 199, 259, 265, 275, 286, 311, 337, 367, 452, 475, 481, 535, 595, 614, 671, 839, 906, 909, 980, 1015, 1028], "permittivity_that_each_adds": [0.57, 3.91, 0.0, 0.11, 0.6, 0.5, 0.03, 0.08, 0.31, 0.13, 0.29, 0.44, 0.01, 0.09, 0.08, 0.64, 0.01, 0.0, 0.0, 0.0, 0.1, 0.0, 0.09, 0.01, 0.2, 0.04, 0.12, 0.02], "other_optical_frequencies_cm-1": [47, 83, 125, 128, 162, 195, 211, 213, 244, 246, 264, 307, 427, 445, 471, 481, 501, 613, 656, 907, 909, 988, 1012], "highest_polar_longitudinal_frequency_cm-1": 1090}, "measured": ["The measured static permittivity is 9, along c, at constant stress, by capacitance measurement, on a single crystal (Shannon et al., European Journal of Mineralogy, 1992).", "The measured static permittivity is 12.44, in the basal plane, at constant stress, by capacitance measurement, on a single crystal (Shannon et al., European Journal of Mineralogy, 1992).", "A static permittivity can change greatly with temperature where a phonon is soft.", "Measured: refractive index 1.6764 (at 589 nm, greatest principal value)."], "ground_state": {"method": "r²SCAN+U", "program": "dft", "energy_above_hull_meV_per_atom": 15, "magnetic_order": "antiferromagnetic"}, "notes_on_the_results": {"notes": ["Of the 8.41 that the ions add to the mean permittivity, 3.91 comes from the vibration at 117 cm⁻¹ (kinetic energy 40% O, 37% Ca and 16% Co). The lowest vibration that adds 0.1 or more is at 65 cm⁻¹ (49% O, 26% Ca and 16% Co), and adds 0.57. The polar vibrations' mean frequency, weighted by what each adds and taken over inverse squares, is 131 cm⁻¹.", "The lowest optical vibration's kinetic energy is 48% O and 47% Ca, and the highest one's 73% O and 27% Si.", "For comparison, the crystal was relaxed again and calculated wholly in PBEsol, with a U of 3.32 eV on Co. Its volume there is 0.8% smaller. That gives a mean electronic permittivity of 3.20 and a static one of 12.6, with the lowest vibration at 16 cm⁻¹. That relaxation, and any run in PBEsol with phonons or Berry phases, count in this record's times, but not in its values."]}, "run_times": {"this_property": ["r²SCAN+U finite-difference Γ-point phonons with their ground state (24 atoms, 45 k-points, spin-polarised): 25 min on 16 vCPUs (AMD EPYC).", "r²SCAN+U single point with Berry-phase polarisation (24 atoms, 45 k-points, spin-polarised): 1.9 min on 4 vCPUs (AMD EPYC).", "r²SCAN+U single point with Berry-phase polarisation, 23 runs (24 atoms, 45 k-points, spin-polarised): 47 s to 1.9 min each on 16 vCPUs (AMD EPYC), summing to 31 min.", "HSE06 single point (24 atoms, 8 k-points, spin-polarised): 88 s on 16 vCPUs (AMD EPYC).", "HSE06 DFPT permittivity and Born charges with their ground state (24 atoms, 8 k-points, spin-polarised): 8.5 min on 16 vCPUs (AMD EPYC).", "PBEsol+U single point, 4 runs (24 atoms, spin-polarised): from 11 s (16 k-points, light settings) to 24 s (45 k-points) on 4 vCPUs (AMD EPYC), summing to 64 s.", "PBEsol+U single point (24 atoms, 128 k-points, spin-polarised): 15 s on 16 vCPUs (AMD EPYC).", "PBEsol+U search for the lowest filling of the orbitals, 2 runs (24 atoms, 8 k-points, spin-polarised, light settings): 8 to 14 s each on 4 vCPUs (AMD EPYC).", "PBEsol+U relaxation (24 atoms, 45 k-points, spin-polarised, 6 steps): 14 s on 16 vCPUs (AMD EPYC).", "PBEsol+U single point with band energies, 2 runs (24 atoms, 128 k-points, spin-polarised): 18 s (bands at 6 k-points) and 31 s (bands at 47 k-points) on 16 vCPUs (AMD EPYC).", "PBEsol+U DFPT Γ-point phonons, permittivity and Born charges with their ground state (24 atoms, 45 k-points, 96-point k-mesh for the field's response in a reduced basis, spin-polarised): 14 min on 16 vCPUs (AMD EPYC).", "Together these used 22 vCPU-hours."]}}